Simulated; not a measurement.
{"series": "2 H at the O vacancy of amorphous SiO₂ in a stack of SiO₂ on the polar faces of 4H-SiC, by its depth at interface 1, the Si face, (0001), of 4H-SiC under SiO₂", "what_changes": "its depth, and with it the local bonds and strain, which differ from site to site", "about": "These values are gathered from the members' own records, and the series may have further members that aren't given here. A pair of members is compared in the methods that have both. The methods disagree on it if two put it in opposite orders, each by more than any stated margin, and it's otherwise too close to tell if one is within that margin. Signs are counted likewise. A percentage is null where the mean size is within the margin. Agreement between methods doesn't show that they're right.", "quantities": [{"quantity": "the binding energy against the free atoms or radicals, in eV, with the Fermi level at mid-gap in 4H-SiC", "methods_and_checks": ["Plane-wave PAW DFT, with waves that fade out about a cutoff of 510 eV and end at 561, the one k-point (¼, ¼, ¼) and 0.01 eV of Gaussian smearing. The meta-GGA r²SCAN and the screened hybrid HSE06 each relaxed all the atoms, at a fixed lattice. The learned potential PET-MAD proposed the forms. Each defect is in its lowest held charge, and a group such as OH is whole unless a note says otherwise. A layer's band edges are calculated apart, in the same functional on a k-mesh, and lined up by the potential at its inner atoms. They are the bulk material's, and lack a thin layer's confinement, though a monolayer's are those of the lone sheet. A crystal's have r²SCAN's shift from spin–orbit coupling, which nothing else has, and a glass's lie in the tails of its bands. Against 10 measured activation energies of H₂'s reaction with dangling bonds and of the H's loss, with zero-point terms, HSE06 was 0.35 eV off on average (16% of their size). That missed our marks, but beat predicting no change between like cases. The others' mean misses were: HISS 0.36 eV (17%), r²SCAN 0.39 eV (18%). At the Si and Ge of a channel, its barriers counted from H₂ in the gas were on average 0.33 eV too low (21%), and its energies to free an H atom 0.48 eV too high (18%). Some of the measured barriers count from H₂ dissolved in the oxide, which could move that first error by 0.1 eV (6%) either way. Those are all in Si, SiGe, SiC or SiO₂, and no other material's, passivant's or step's energy was checked. r²SCAN's anharmonic X–H stretches were on average 2.6% from 12 measured ones, some of them on free surfaces. That failed our check, as it did no better between like cases than predicting no change. Against 10 measured levels of dangling bonds at Si and SiC under SiO₂, HSE06 was 0.58 eV off on average (28% of the gap). That failed our check, as it did no better between like cases than predicting no change. On Si its +1/0 levels were on average 0.31 eV too low (28%), and its 0/−1 levels 0.13 eV too high (12%). On SiC those of a C adatom over a second-layer C, which may not be the measured centre, were 2.01 eV too high (62%). On the hollow site, which was tried afterwards, its +1/0 level was 0.43 eV too low (13%), and its 0/−1 level 0.92 eV too high (28%). Against 46 measured levels of main-group defects in bulk crystals, placed in the middle of such stacks' channels, HSE06 gave a value for 43, and was 0.13 eV off on average (7% of the gap). That missed our marks, but beat predicting no change between like cases. Against 24 measured levels of transition metals placed likewise, HSE06 was 0.18 eV off on average (13% of the gap). That passed our check. Against 9 measured levels in insulators, which are less surely assigned, HSE06 gave a value for 7, and was 0.54 eV off on average (8% of the insulator's calculated gap), mostly too low. That missed our marks, but beat predicting no change between like cases. Against 36 measured valence offsets at insulators, HSE06 was 0.73 eV off on average (36% of their size), mostly too low. That missed our marks, but beat predicting no change between like cases. HSE06's isotropic hyperfine couplings were a median of 22% from 9 measured ones. That missed our marks, but beat predicting no change between like cases. For SiO₂ on the polar faces of 4H-SiC, the HSE06 barrier for holes from 4H-SiC into amorphous SiO₂, at its (0001) face, is 0.64 eV (23%) under the median of 4 laboratories' measurements, which span 1.1 eV. For SiO₂ on the polar faces of 4H-SiC, the HSE06 barrier for electrons from the valence edge of 4H-SiC into amorphous SiO₂, at its (0001) face, is 0.72 eV (12%) under one laboratory's measurement."], "members": [{"member": "at a depth of 0.9 Å (O253, which was bonded to two Si)", "note": "In HSE06's charge +4 the passivant has left the defect's own atoms, and bonds to Si176 and O238. In HSE06's charge +3 the passivant has left the defect's own atoms, and bonds to Si176 and O238. In HSE06's charge +2 the passivant has left the defect's own atoms, and bonds to Si176 and O232.", "HSE06": 4.63, "HISS": 4.86, "r²SCAN": 4.74}, {"member": "at a depth of 2.6 Å (O278, which was bonded to two Si)", "note": "With the passivant: In HSE06 these atoms have left their sites in the clean stack, by up to 2.5 Å: in charge +2 and +1, C181. The energies and levels of such a charge include that rearrangement. With the passivant: In HSE06's charge +2 and +1 the defect's rebonding has left Si176 short of a bond, about 5 Å away and 1.1 Å into the 4H-SiC from interface 1, the Si face, (0001), of 4H-SiC under SiO₂. In HSE06's charge +2 and +1 the defect's rebonding has left Si178 short of a bond, about 5 Å away and 0.7 Å into the 4H-SiC from interface 1, the Si face, (0001), of 4H-SiC under SiO₂. In charge +1 an unpaired electron is centred there. A carrier on such an atom counts as staying at the defect, but the place given and the model of the images don't follow it there. ", "HSE06": 4.95, "HISS": 5.09, "r²SCAN": 5.19}, {"member": "at a depth of 3.1 Å (O232, which was bonded to two Si)", "note": "In HSE06's charge +4 the passivant has left the vacancy's neighbours, and bonds only to O253 and O190. That charge's energies and levels are those of the open vacancy with the passivant beside it. In HSE06's charge +3 the passivant has left the vacancy's neighbours, and bonds only to O253 and O190. That charge's energies and levels are those of the open vacancy with the passivant beside it.", "HSE06": 5.9, "HISS": 6.13, "r²SCAN": 6.06}, {"member": "at a depth of 5.0 Å (O221, which was bonded to two Si)", "note": "In HSE06's charge +4 the passivant has left the vacancy's neighbours, and bonds only to O251 and O267. That charge's energies and levels are those of the open vacancy with the passivant beside it. In HSE06's charge +3 the passivant has left the vacancy's neighbours, and bonds only to O251 and O267. That charge's energies and levels are those of the open vacancy with the passivant beside it. In HSE06's charge +2 the passivant has left the vacancy's neighbours, and bonds only to O190 and O265. That charge's energies and levels are those of the open vacancy with the passivant beside it. In HSE06's charge +1 the passivant has left the vacancy's neighbours, and bonds only to O190 and O265. That charge's energies and levels are those of the open vacancy with the passivant beside it.", "HSE06": 6.0, "HISS": 6.33, "r²SCAN": 6.14}], "agreement": {"margin": 0.05, "all methods": {"on_each_member's_sign": {"agree": 4, "disagree": 0}, "on_each_pair's_order": {"agree": 6, "disagree": 0}}, "HISS against HSE06": {"on_each_member's_sign": {"agree": 4, "disagree": 0}, "on_each_pair's_order": {"agree": 6, "disagree": 0}, "mean_difference": 0.232, "mean_absolute_difference_as_percent_of_the_mean_size": 4.3, "mean_absolute_difference_in_changes_between_members_as_percent_of_their_mean_size": 11.3}, "r²SCAN against HSE06": {"on_each_member's_sign": {"agree": 4, "disagree": 0}, "on_each_pair's_order": {"agree": 6, "disagree": 0}, "mean_difference": 0.162, "mean_absolute_difference_as_percent_of_the_mean_size": 3.0, "mean_absolute_difference_in_changes_between_members_as_percent_of_their_mean_size": 8.1}}}, {"quantity": "the energy that passivation takes up, in eV, with atoms exchanged with their elements and the Fermi level at mid-gap in 4H-SiC", "methods_and_checks": ["Plane-wave PAW DFT, with waves that fade out about a cutoff of 510 eV and end at 561, the one k-point (¼, ¼, ¼) and 0.01 eV of Gaussian smearing. The meta-GGA r²SCAN and the screened hybrid HSE06 each relaxed all the atoms, at a fixed lattice. The learned potential PET-MAD proposed the forms. Each defect is in its lowest held charge, and a group such as OH is whole unless a note says otherwise. A layer's band edges are calculated apart, in the same functional on a k-mesh, and lined up by the potential at its inner atoms. They are the bulk material's, and lack a thin layer's confinement, though a monolayer's are those of the lone sheet. A crystal's have r²SCAN's shift from spin–orbit coupling, which nothing else has, and a glass's lie in the tails of its bands. Against 10 measured activation energies of H₂'s reaction with dangling bonds and of the H's loss, with zero-point terms, HSE06 was 0.35 eV off on average (16% of their size). That missed our marks, but beat predicting no change between like cases. The others' mean misses were: HISS 0.36 eV (17%), r²SCAN 0.39 eV (18%). At the Si and Ge of a channel, its barriers counted from H₂ in the gas were on average 0.33 eV too low (21%), and its energies to free an H atom 0.48 eV too high (18%). Some of the measured barriers count from H₂ dissolved in the oxide, which could move that first error by 0.1 eV (6%) either way. Those are all in Si, SiGe, SiC or SiO₂, and no other material's, passivant's or step's energy was checked. r²SCAN's anharmonic X–H stretches were on average 2.6% from 12 measured ones, some of them on free surfaces. That failed our check, as it did no better between like cases than predicting no change. Against 10 measured levels of dangling bonds at Si and SiC under SiO₂, HSE06 was 0.58 eV off on average (28% of the gap). That failed our check, as it did no better between like cases than predicting no change. On Si its +1/0 levels were on average 0.31 eV too low (28%), and its 0/−1 levels 0.13 eV too high (12%). On SiC those of a C adatom over a second-layer C, which may not be the measured centre, were 2.01 eV too high (62%). On the hollow site, which was tried afterwards, its +1/0 level was 0.43 eV too low (13%), and its 0/−1 level 0.92 eV too high (28%). Against 46 measured levels of main-group defects in bulk crystals, placed in the middle of such stacks' channels, HSE06 gave a value for 43, and was 0.13 eV off on average (7% of the gap). That missed our marks, but beat predicting no change between like cases. Against 24 measured levels of transition metals placed likewise, HSE06 was 0.18 eV off on average (13% of the gap). That passed our check. Against 9 measured levels in insulators, which are less surely assigned, HSE06 gave a value for 7, and was 0.54 eV off on average (8% of the insulator's calculated gap), mostly too low. That missed our marks, but beat predicting no change between like cases. Against 36 measured valence offsets at insulators, HSE06 was 0.73 eV off on average (36% of their size), mostly too low. That missed our marks, but beat predicting no change between like cases. HSE06's isotropic hyperfine couplings were a median of 22% from 9 measured ones. That missed our marks, but beat predicting no change between like cases. For SiO₂ on the polar faces of 4H-SiC, the HSE06 barrier for holes from 4H-SiC into amorphous SiO₂, at its (0001) face, is 0.64 eV (23%) under the median of 4 laboratories' measurements, which span 1.1 eV. For SiO₂ on the polar faces of 4H-SiC, the HSE06 barrier for electrons from the valence edge of 4H-SiC into amorphous SiO₂, at its (0001) face, is 0.72 eV (12%) under one laboratory's measurement."], "members": [{"member": "at a depth of 0.9 Å (O253, which was bonded to two Si)", "note": "In HSE06's charge +4 the passivant has left the defect's own atoms, and bonds to Si176 and O238. In HSE06's charge +3 the passivant has left the defect's own atoms, and bonds to Si176 and O238. In HSE06's charge +2 the passivant has left the defect's own atoms, and bonds to Si176 and O232.", "HSE06": -0.1, "HISS": -0.33, "r²SCAN": -0.07}, {"member": "at a depth of 2.6 Å (O278, which was bonded to two Si)", "note": "With the passivant: In HSE06 these atoms have left their sites in the clean stack, by up to 2.5 Å: in charge +2 and +1, C181. The energies and levels of such a charge include that rearrangement. With the passivant: In HSE06's charge +2 and +1 the defect's rebonding has left Si176 short of a bond, about 5 Å away and 1.1 Å into the 4H-SiC from interface 1, the Si face, (0001), of 4H-SiC under SiO₂. In HSE06's charge +2 and +1 the defect's rebonding has left Si178 short of a bond, about 5 Å away and 0.7 Å into the 4H-SiC from interface 1, the Si face, (0001), of 4H-SiC under SiO₂. In charge +1 an unpaired electron is centred there. A carrier on such an atom counts as staying at the defect, but the place given and the model of the images don't follow it there. ", "HSE06": -0.42, "HISS": -0.57, "r²SCAN": -0.52}, {"member": "at a depth of 3.1 Å (O232, which was bonded to two Si)", "note": "In HSE06's charge +4 the passivant has left the vacancy's neighbours, and bonds only to O253 and O190. That charge's energies and levels are those of the open vacancy with the passivant beside it. In HSE06's charge +3 the passivant has left the vacancy's neighbours, and bonds only to O253 and O190. That charge's energies and levels are those of the open vacancy with the passivant beside it.", "HSE06": -1.37, "HISS": -1.6, "r²SCAN": -1.39}, {"member": "at a depth of 5.0 Å (O221, which was bonded to two Si)", "note": "In HSE06's charge +4 the passivant has left the vacancy's neighbours, and bonds only to O251 and O267. That charge's energies and levels are those of the open vacancy with the passivant beside it. In HSE06's charge +3 the passivant has left the vacancy's neighbours, and bonds only to O251 and O267. That charge's energies and levels are those of the open vacancy with the passivant beside it. In HSE06's charge +2 the passivant has left the vacancy's neighbours, and bonds only to O190 and O265. That charge's energies and levels are those of the open vacancy with the passivant beside it. In HSE06's charge +1 the passivant has left the vacancy's neighbours, and bonds only to O190 and O265. That charge's energies and levels are those of the open vacancy with the passivant beside it.", "HSE06": -1.47, "HISS": -1.81, "r²SCAN": -1.47}], "agreement": {"margin": 0.05, "all methods": {"on_each_member's_sign": {"agree": 4, "disagree": 0}, "on_each_pair's_order": {"agree": 6, "disagree": 0}}, "HISS against HSE06": {"on_each_member's_sign": {"agree": 4, "disagree": 0}, "on_each_pair's_order": {"agree": 6, "disagree": 0}, "mean_difference": -0.238, "mean_absolute_difference_as_percent_of_the_mean_size": 28.3, "mean_absolute_difference_in_changes_between_members_as_percent_of_their_mean_size": 11.3}, "r²SCAN against HSE06": {"on_each_member's_sign": {"agree": 4, "disagree": 0}, "on_each_pair's_order": {"agree": 6, "disagree": 0}, "mean_difference": -0.0225, "mean_absolute_difference_as_percent_of_the_mean_size": 4.5, "mean_absolute_difference_in_changes_between_members_as_percent_of_their_mean_size": 8.1}}}, {"quantity": "the level +4/+3 with the passivant, in eV over the valence edge of 4H-SiC", "methods_and_checks": ["Plane-wave PAW DFT, with waves that fade out about a cutoff of 510 eV and end at 561, the one k-point (¼, ¼, ¼) and 0.01 eV of Gaussian smearing. The meta-GGA r²SCAN and the screened hybrid HSE06 each relaxed all the atoms, at a fixed lattice. The learned potential PET-MAD proposed the forms. Each defect is in its lowest held charge, and a group such as OH is whole unless a note says otherwise. A layer's band edges are calculated apart, in the same functional on a k-mesh, and lined up by the potential at its inner atoms. They are the bulk material's, and lack a thin layer's confinement, though a monolayer's are those of the lone sheet. A crystal's have r²SCAN's shift from spin–orbit coupling, which nothing else has, and a glass's lie in the tails of its bands. Against 10 measured activation energies of H₂'s reaction with dangling bonds and of the H's loss, with zero-point terms, HSE06 was 0.35 eV off on average (16% of their size). That missed our marks, but beat predicting no change between like cases. The others' mean misses were: HISS 0.36 eV (17%), r²SCAN 0.39 eV (18%). At the Si and Ge of a channel, its barriers counted from H₂ in the gas were on average 0.33 eV too low (21%), and its energies to free an H atom 0.48 eV too high (18%). Some of the measured barriers count from H₂ dissolved in the oxide, which could move that first error by 0.1 eV (6%) either way. Those are all in Si, SiGe, SiC or SiO₂, and no other material's, passivant's or step's energy was checked. r²SCAN's anharmonic X–H stretches were on average 2.6% from 12 measured ones, some of them on free surfaces. That failed our check, as it did no better between like cases than predicting no change. Against 10 measured levels of dangling bonds at Si and SiC under SiO₂, HSE06 was 0.58 eV off on average (28% of the gap). That failed our check, as it did no better between like cases than predicting no change. On Si its +1/0 levels were on average 0.31 eV too low (28%), and its 0/−1 levels 0.13 eV too high (12%). On SiC those of a C adatom over a second-layer C, which may not be the measured centre, were 2.01 eV too high (62%). On the hollow site, which was tried afterwards, its +1/0 level was 0.43 eV too low (13%), and its 0/−1 level 0.92 eV too high (28%). Against 46 measured levels of main-group defects in bulk crystals, placed in the middle of such stacks' channels, HSE06 gave a value for 43, and was 0.13 eV off on average (7% of the gap). That missed our marks, but beat predicting no change between like cases. Against 24 measured levels of transition metals placed likewise, HSE06 was 0.18 eV off on average (13% of the gap). That passed our check. Against 9 measured levels in insulators, which are less surely assigned, HSE06 gave a value for 7, and was 0.54 eV off on average (8% of the insulator's calculated gap), mostly too low. That missed our marks, but beat predicting no change between like cases. Against 36 measured valence offsets at insulators, HSE06 was 0.73 eV off on average (36% of their size), mostly too low. That missed our marks, but beat predicting no change between like cases. HSE06's isotropic hyperfine couplings were a median of 22% from 9 measured ones. That missed our marks, but beat predicting no change between like cases. For SiO₂ on the polar faces of 4H-SiC, the HSE06 barrier for holes from 4H-SiC into amorphous SiO₂, at its (0001) face, is 0.64 eV (23%) under the median of 4 laboratories' measurements, which span 1.1 eV. For SiO₂ on the polar faces of 4H-SiC, the HSE06 barrier for electrons from the valence edge of 4H-SiC into amorphous SiO₂, at its (0001) face, is 0.72 eV (12%) under one laboratory's measurement."], "members": [{"member": "at a depth of 0.9 Å (O253, which was bonded to two Si)", "note": "In HSE06 these two charges are never the lowest together. In HSE06's charge +4 the passivant has left the defect's own atoms, and bonds to Si176 and O238. In HSE06's charge +3 the passivant has left the defect's own atoms, and bonds to Si176 and O238. In HSE06's charge +2 the passivant has left the defect's own atoms, and bonds to Si176 and O232.", "HSE06": 0.43, "HISS": 0.64, "TASK": 0.12, "r²SCAN": -0.01}, {"member": "at a depth of 3.1 Å (O232, which was bonded to two Si)", "note": "In HSE06 these two charges are never the lowest together. In HSE06's charge +4 the passivant has left the vacancy's neighbours, and bonds only to O253 and O190. That charge's energies and levels are those of the open vacancy with the passivant beside it. In HSE06's charge +3 the passivant has left the vacancy's neighbours, and bonds only to O253 and O190. That charge's energies and levels are those of the open vacancy with the passivant beside it.", "HSE06": 0.21, "HISS": 0.47, "TASK": -0.15, "r²SCAN": -0.29}, {"member": "at a depth of 5.0 Å (O221, which was bonded to two Si)", "note": "In HSE06 these two charges are never the lowest together. In HSE06's charge +4 the passivant has left the vacancy's neighbours, and bonds only to O251 and O267. That charge's energies and levels are those of the open vacancy with the passivant beside it. In HSE06's charge +3 the passivant has left the vacancy's neighbours, and bonds only to O251 and O267. That charge's energies and levels are those of the open vacancy with the passivant beside it. In HSE06's charge +2 the passivant has left the vacancy's neighbours, and bonds only to O190 and O265. That charge's energies and levels are those of the open vacancy with the passivant beside it. In HSE06's charge +1 the passivant has left the vacancy's neighbours, and bonds only to O190 and O265. That charge's energies and levels are those of the open vacancy with the passivant beside it.", "HSE06": -0.38, "HISS": -0.03, "TASK": -0.71, "r²SCAN": -0.93}], "agreement": {"margin": 0.05, "HISS against HSE06": {"on_each_member's_sign": {"agree": 2, "disagree": 0, "too_close_to_tell": 1}, "on_each_pair's_order": {"agree": 3, "disagree": 0}, "mean_difference": 0.273, "mean_absolute_difference_as_percent_of_the_mean_size": 80.4, "mean_absolute_difference_in_changes_between_members_as_percent_of_their_mean_size": 17.3}, "TASK against HSE06": {"on_each_member's_sign": {"agree": 2, "disagree": 1}, "on_each_pair's_order": {"agree": 3, "disagree": 0}, "mean_difference": -0.333, "mean_absolute_difference_as_percent_of_the_mean_size": 98.0, "mean_absolute_difference_in_changes_between_members_as_percent_of_their_mean_size": 6.2}, "r²SCAN against HSE06": {"on_each_member's_sign": {"agree": 1, "disagree": 1, "too_close_to_tell": 1}, "on_each_pair's_order": {"agree": 3, "disagree": 0}, "mean_difference": -0.497, "mean_absolute_difference_as_percent_of_the_mean_size": 146.1, "mean_absolute_difference_in_changes_between_members_as_percent_of_their_mean_size": 13.6}}}, {"quantity": "the level +4/+2 with the passivant, in eV over the valence edge of 4H-SiC", "methods_and_checks": ["Plane-wave PAW DFT, with waves that fade out about a cutoff of 510 eV and end at 561, the one k-point (¼, ¼, ¼) and 0.01 eV of Gaussian smearing. The meta-GGA r²SCAN and the screened hybrid HSE06 each relaxed all the atoms, at a fixed lattice. The learned potential PET-MAD proposed the forms. Each defect is in its lowest held charge, and a group such as OH is whole unless a note says otherwise. A layer's band edges are calculated apart, in the same functional on a k-mesh, and lined up by the potential at its inner atoms. They are the bulk material's, and lack a thin layer's confinement, though a monolayer's are those of the lone sheet. A crystal's have r²SCAN's shift from spin–orbit coupling, which nothing else has, and a glass's lie in the tails of its bands. Against 10 measured activation energies of H₂'s reaction with dangling bonds and of the H's loss, with zero-point terms, HSE06 was 0.35 eV off on average (16% of their size). That missed our marks, but beat predicting no change between like cases. The others' mean misses were: HISS 0.36 eV (17%), r²SCAN 0.39 eV (18%). At the Si and Ge of a channel, its barriers counted from H₂ in the gas were on average 0.33 eV too low (21%), and its energies to free an H atom 0.48 eV too high (18%). Some of the measured barriers count from H₂ dissolved in the oxide, which could move that first error by 0.1 eV (6%) either way. Those are all in Si, SiGe, SiC or SiO₂, and no other material's, passivant's or step's energy was checked. r²SCAN's anharmonic X–H stretches were on average 2.6% from 12 measured ones, some of them on free surfaces. That failed our check, as it did no better between like cases than predicting no change. Against 10 measured levels of dangling bonds at Si and SiC under SiO₂, HSE06 was 0.58 eV off on average (28% of the gap). That failed our check, as it did no better between like cases than predicting no change. On Si its +1/0 levels were on average 0.31 eV too low (28%), and its 0/−1 levels 0.13 eV too high (12%). On SiC those of a C adatom over a second-layer C, which may not be the measured centre, were 2.01 eV too high (62%). On the hollow site, which was tried afterwards, its +1/0 level was 0.43 eV too low (13%), and its 0/−1 level 0.92 eV too high (28%). Against 46 measured levels of main-group defects in bulk crystals, placed in the middle of such stacks' channels, HSE06 gave a value for 43, and was 0.13 eV off on average (7% of the gap). That missed our marks, but beat predicting no change between like cases. Against 24 measured levels of transition metals placed likewise, HSE06 was 0.18 eV off on average (13% of the gap). That passed our check. Against 9 measured levels in insulators, which are less surely assigned, HSE06 gave a value for 7, and was 0.54 eV off on average (8% of the insulator's calculated gap), mostly too low. That missed our marks, but beat predicting no change between like cases. Against 36 measured valence offsets at insulators, HSE06 was 0.73 eV off on average (36% of their size), mostly too low. That missed our marks, but beat predicting no change between like cases. HSE06's isotropic hyperfine couplings were a median of 22% from 9 measured ones. That missed our marks, but beat predicting no change between like cases. For SiO₂ on the polar faces of 4H-SiC, the HSE06 barrier for holes from 4H-SiC into amorphous SiO₂, at its (0001) face, is 0.64 eV (23%) under the median of 4 laboratories' measurements, which span 1.1 eV. For SiO₂ on the polar faces of 4H-SiC, the HSE06 barrier for electrons from the valence edge of 4H-SiC into amorphous SiO₂, at its (0001) face, is 0.72 eV (12%) under one laboratory's measurement."], "members": [{"member": "at a depth of 0.9 Å (O253, which was bonded to two Si)", "note": "In HSE06's charge +4 the passivant has left the defect's own atoms, and bonds to Si176 and O238. In HSE06's charge +3 the passivant has left the defect's own atoms, and bonds to Si176 and O238. In HSE06's charge +2 the passivant has left the defect's own atoms, and bonds to Si176 and O232.", "HSE06": -0.48, "HISS": -0.2, "TASK": -0.99, "r²SCAN": -0.93}, {"member": "at a depth of 3.1 Å (O232, which was bonded to two Si)", "note": "In HSE06's charge +4 the passivant has left the vacancy's neighbours, and bonds only to O253 and O190. That charge's energies and levels are those of the open vacancy with the passivant beside it. In HSE06's charge +3 the passivant has left the vacancy's neighbours, and bonds only to O253 and O190. That charge's energies and levels are those of the open vacancy with the passivant beside it.", "HSE06": -1.22, "HISS": -1.02, "TASK": -1.81, "r²SCAN": -1.68}, {"member": "at a depth of 5.0 Å (O221, which was bonded to two Si)", "note": "In HSE06's charge +4 the passivant has left the vacancy's neighbours, and bonds only to O251 and O267. That charge's energies and levels are those of the open vacancy with the passivant beside it. In HSE06's charge +3 the passivant has left the vacancy's neighbours, and bonds only to O251 and O267. That charge's energies and levels are those of the open vacancy with the passivant beside it. In HSE06's charge +2 the passivant has left the vacancy's neighbours, and bonds only to O190 and O265. That charge's energies and levels are those of the open vacancy with the passivant beside it. In HSE06's charge +1 the passivant has left the vacancy's neighbours, and bonds only to O190 and O265. That charge's energies and levels are those of the open vacancy with the passivant beside it.", "HSE06": -1.76, "HISS": -1.37, "TASK": -2.52, "r²SCAN": -2.21}], "agreement": {"margin": 0.05, "HISS against HSE06": {"on_each_member's_sign": {"agree": 3, "disagree": 0}, "on_each_pair's_order": {"agree": 3, "disagree": 0}, "mean_difference": 0.29, "mean_absolute_difference_as_percent_of_the_mean_size": 25.1, "mean_absolute_difference_in_changes_between_members_as_percent_of_their_mean_size": 14.8}, "TASK against HSE06": {"on_each_member's_sign": {"agree": 3, "disagree": 0}, "on_each_pair's_order": {"agree": 3, "disagree": 0}, "mean_difference": -0.62, "mean_absolute_difference_as_percent_of_the_mean_size": 53.8, "mean_absolute_difference_in_changes_between_members_as_percent_of_their_mean_size": 19.5}, "r²SCAN against HSE06": {"on_each_member's_sign": {"agree": 3, "disagree": 0}, "on_each_pair's_order": {"agree": 3, "disagree": 0}, "mean_difference": -0.453, "mean_absolute_difference_as_percent_of_the_mean_size": 39.3, "mean_absolute_difference_in_changes_between_members_as_percent_of_their_mean_size": 0.8}}}, {"quantity": "the level +3/+2 with the passivant, in eV over the valence edge of 4H-SiC", "methods_and_checks": ["Plane-wave PAW DFT, with waves that fade out about a cutoff of 510 eV and end at 561, the one k-point (¼, ¼, ¼) and 0.01 eV of Gaussian smearing. The meta-GGA r²SCAN and the screened hybrid HSE06 each relaxed all the atoms, at a fixed lattice. The learned potential PET-MAD proposed the forms. Each defect is in its lowest held charge, and a group such as OH is whole unless a note says otherwise. A layer's band edges are calculated apart, in the same functional on a k-mesh, and lined up by the potential at its inner atoms. They are the bulk material's, and lack a thin layer's confinement, though a monolayer's are those of the lone sheet. A crystal's have r²SCAN's shift from spin–orbit coupling, which nothing else has, and a glass's lie in the tails of its bands. Against 10 measured activation energies of H₂'s reaction with dangling bonds and of the H's loss, with zero-point terms, HSE06 was 0.35 eV off on average (16% of their size). That missed our marks, but beat predicting no change between like cases. The others' mean misses were: HISS 0.36 eV (17%), r²SCAN 0.39 eV (18%). At the Si and Ge of a channel, its barriers counted from H₂ in the gas were on average 0.33 eV too low (21%), and its energies to free an H atom 0.48 eV too high (18%). Some of the measured barriers count from H₂ dissolved in the oxide, which could move that first error by 0.1 eV (6%) either way. Those are all in Si, SiGe, SiC or SiO₂, and no other material's, passivant's or step's energy was checked. r²SCAN's anharmonic X–H stretches were on average 2.6% from 12 measured ones, some of them on free surfaces. That failed our check, as it did no better between like cases than predicting no change. Against 10 measured levels of dangling bonds at Si and SiC under SiO₂, HSE06 was 0.58 eV off on average (28% of the gap). That failed our check, as it did no better between like cases than predicting no change. On Si its +1/0 levels were on average 0.31 eV too low (28%), and its 0/−1 levels 0.13 eV too high (12%). On SiC those of a C adatom over a second-layer C, which may not be the measured centre, were 2.01 eV too high (62%). On the hollow site, which was tried afterwards, its +1/0 level was 0.43 eV too low (13%), and its 0/−1 level 0.92 eV too high (28%). Against 46 measured levels of main-group defects in bulk crystals, placed in the middle of such stacks' channels, HSE06 gave a value for 43, and was 0.13 eV off on average (7% of the gap). That missed our marks, but beat predicting no change between like cases. Against 24 measured levels of transition metals placed likewise, HSE06 was 0.18 eV off on average (13% of the gap). That passed our check. Against 9 measured levels in insulators, which are less surely assigned, HSE06 gave a value for 7, and was 0.54 eV off on average (8% of the insulator's calculated gap), mostly too low. That missed our marks, but beat predicting no change between like cases. Against 36 measured valence offsets at insulators, HSE06 was 0.73 eV off on average (36% of their size), mostly too low. That missed our marks, but beat predicting no change between like cases. HSE06's isotropic hyperfine couplings were a median of 22% from 9 measured ones. That missed our marks, but beat predicting no change between like cases. For SiO₂ on the polar faces of 4H-SiC, the HSE06 barrier for holes from 4H-SiC into amorphous SiO₂, at its (0001) face, is 0.64 eV (23%) under the median of 4 laboratories' measurements, which span 1.1 eV. For SiO₂ on the polar faces of 4H-SiC, the HSE06 barrier for electrons from the valence edge of 4H-SiC into amorphous SiO₂, at its (0001) face, is 0.72 eV (12%) under one laboratory's measurement."], "members": [{"member": "at a depth of 0.9 Å (O253, which was bonded to two Si)", "note": "In HSE06 these two charges are never the lowest together. In HSE06's charge +4 the passivant has left the defect's own atoms, and bonds to Si176 and O238. In HSE06's charge +3 the passivant has left the defect's own atoms, and bonds to Si176 and O238. In HSE06's charge +2 the passivant has left the defect's own atoms, and bonds to Si176 and O232.", "HSE06": -1.39, "HISS": -1.03, "TASK": -2.11, "r²SCAN": -1.85}, {"member": "at a depth of 3.1 Å (O232, which was bonded to two Si)", "note": "In HSE06 these two charges are never the lowest together. In HSE06's charge +4 the passivant has left the vacancy's neighbours, and bonds only to O253 and O190. That charge's energies and levels are those of the open vacancy with the passivant beside it. In HSE06's charge +3 the passivant has left the vacancy's neighbours, and bonds only to O253 and O190. That charge's energies and levels are those of the open vacancy with the passivant beside it.", "HSE06": -2.65, "HISS": -2.52, "TASK": -3.48, "r²SCAN": -3.06}, {"member": "at a depth of 5.0 Å (O221, which was bonded to two Si)", "note": "In HSE06 these two charges are never the lowest together. In HSE06's charge +4 the passivant has left the vacancy's neighbours, and bonds only to O251 and O267. That charge's energies and levels are those of the open vacancy with the passivant beside it. In HSE06's charge +3 the passivant has left the vacancy's neighbours, and bonds only to O251 and O267. That charge's energies and levels are those of the open vacancy with the passivant beside it. In HSE06's charge +2 the passivant has left the vacancy's neighbours, and bonds only to O190 and O265. That charge's energies and levels are those of the open vacancy with the passivant beside it. In HSE06's charge +1 the passivant has left the vacancy's neighbours, and bonds only to O190 and O265. That charge's energies and levels are those of the open vacancy with the passivant beside it.", "HSE06": -3.15, "HISS": -2.71, "TASK": -4.34, "r²SCAN": -3.48}], "agreement": {"margin": 0.05, "HISS against HSE06": {"on_each_member's_sign": {"agree": 3, "disagree": 0}, "on_each_pair's_order": {"agree": 3, "disagree": 0}, "mean_difference": 0.31, "mean_absolute_difference_as_percent_of_the_mean_size": 12.9, "mean_absolute_difference_in_changes_between_members_as_percent_of_their_mean_size": 17.6}, "TASK against HSE06": {"on_each_member's_sign": {"agree": 3, "disagree": 0}, "on_each_pair's_order": {"agree": 3, "disagree": 0}, "mean_difference": -0.913, "mean_absolute_difference_as_percent_of_the_mean_size": 38.1, "mean_absolute_difference_in_changes_between_members_as_percent_of_their_mean_size": 26.7}, "r²SCAN against HSE06": {"on_each_member's_sign": {"agree": 3, "disagree": 0}, "on_each_pair's_order": {"agree": 3, "disagree": 0}, "mean_difference": -0.4, "mean_absolute_difference_as_percent_of_the_mean_size": 16.7, "mean_absolute_difference_in_changes_between_members_as_percent_of_their_mean_size": 7.4}}}, {"quantity": "the level +2/+1 with the passivant, in eV over the valence edge of 4H-SiC", "methods_and_checks": ["Plane-wave PAW DFT, with waves that fade out about a cutoff of 510 eV and end at 561, the one k-point (¼, ¼, ¼) and 0.01 eV of Gaussian smearing. The meta-GGA r²SCAN and the screened hybrid HSE06 each relaxed all the atoms, at a fixed lattice. The learned potential PET-MAD proposed the forms. Each defect is in its lowest held charge, and a group such as OH is whole unless a note says otherwise. A layer's band edges are calculated apart, in the same functional on a k-mesh, and lined up by the potential at its inner atoms. They are the bulk material's, and lack a thin layer's confinement, though a monolayer's are those of the lone sheet. A crystal's have r²SCAN's shift from spin–orbit coupling, which nothing else has, and a glass's lie in the tails of its bands. Against 10 measured activation energies of H₂'s reaction with dangling bonds and of the H's loss, with zero-point terms, HSE06 was 0.35 eV off on average (16% of their size). That missed our marks, but beat predicting no change between like cases. The others' mean misses were: HISS 0.36 eV (17%), r²SCAN 0.39 eV (18%). At the Si and Ge of a channel, its barriers counted from H₂ in the gas were on average 0.33 eV too low (21%), and its energies to free an H atom 0.48 eV too high (18%). Some of the measured barriers count from H₂ dissolved in the oxide, which could move that first error by 0.1 eV (6%) either way. Those are all in Si, SiGe, SiC or SiO₂, and no other material's, passivant's or step's energy was checked. r²SCAN's anharmonic X–H stretches were on average 2.6% from 12 measured ones, some of them on free surfaces. That failed our check, as it did no better between like cases than predicting no change. Against 10 measured levels of dangling bonds at Si and SiC under SiO₂, HSE06 was 0.58 eV off on average (28% of the gap). That failed our check, as it did no better between like cases than predicting no change. On Si its +1/0 levels were on average 0.31 eV too low (28%), and its 0/−1 levels 0.13 eV too high (12%). On SiC those of a C adatom over a second-layer C, which may not be the measured centre, were 2.01 eV too high (62%). On the hollow site, which was tried afterwards, its +1/0 level was 0.43 eV too low (13%), and its 0/−1 level 0.92 eV too high (28%). Against 46 measured levels of main-group defects in bulk crystals, placed in the middle of such stacks' channels, HSE06 gave a value for 43, and was 0.13 eV off on average (7% of the gap). That missed our marks, but beat predicting no change between like cases. Against 24 measured levels of transition metals placed likewise, HSE06 was 0.18 eV off on average (13% of the gap). That passed our check. Against 9 measured levels in insulators, which are less surely assigned, HSE06 gave a value for 7, and was 0.54 eV off on average (8% of the insulator's calculated gap), mostly too low. That missed our marks, but beat predicting no change between like cases. Against 36 measured valence offsets at insulators, HSE06 was 0.73 eV off on average (36% of their size), mostly too low. That missed our marks, but beat predicting no change between like cases. HSE06's isotropic hyperfine couplings were a median of 22% from 9 measured ones. That missed our marks, but beat predicting no change between like cases. For SiO₂ on the polar faces of 4H-SiC, the HSE06 barrier for holes from 4H-SiC into amorphous SiO₂, at its (0001) face, is 0.64 eV (23%) under the median of 4 laboratories' measurements, which span 1.1 eV. For SiO₂ on the polar faces of 4H-SiC, the HSE06 barrier for electrons from the valence edge of 4H-SiC into amorphous SiO₂, at its (0001) face, is 0.72 eV (12%) under one laboratory's measurement."], "members": [{"member": "at a depth of 0.9 Å (O253, which was bonded to two Si)", "note": "In HSE06 these two charges are never the lowest together. In HSE06's charge +4 the passivant has left the defect's own atoms, and bonds to Si176 and O238. In HSE06's charge +3 the passivant has left the defect's own atoms, and bonds to Si176 and O238. In HSE06's charge +2 the passivant has left the defect's own atoms, and bonds to Si176 and O232.", "HSE06": 2.38, "HISS": 2.75, "TASK": 1.95, "r²SCAN": 1.99}, {"member": "at a depth of 2.6 Å (O278, which was bonded to two Si)", "note": "In HSE06 these two charges are never the lowest together. With the passivant: In HSE06 these atoms have left their sites in the clean stack, by up to 2.5 Å: in charge +2 and +1, C181. The energies and levels of such a charge include that rearrangement. With the passivant: In HSE06's charge +2 and +1 the defect's rebonding has left Si176 short of a bond, about 5 Å away and 1.1 Å into the 4H-SiC from interface 1, the Si face, (0001), of 4H-SiC under SiO₂. In HSE06's charge +2 and +1 the defect's rebonding has left Si178 short of a bond, about 5 Å away and 0.7 Å into the 4H-SiC from interface 1, the Si face, (0001), of 4H-SiC under SiO₂. In charge +1 an unpaired electron is centred there. A carrier on such an atom counts as staying at the defect, but the place given and the model of the images don't follow it there. ", "HSE06": 1.16, "HISS": 1.42, "TASK": 0.81, "r²SCAN": 0.69}, {"member": "at a depth of 5.0 Å (O221, which was bonded to two Si)", "note": "In HSE06 these two charges are never the lowest together. In HSE06's charge +4 the passivant has left the vacancy's neighbours, and bonds only to O251 and O267. That charge's energies and levels are those of the open vacancy with the passivant beside it. In HSE06's charge +3 the passivant has left the vacancy's neighbours, and bonds only to O251 and O267. That charge's energies and levels are those of the open vacancy with the passivant beside it. In HSE06's charge +2 the passivant has left the vacancy's neighbours, and bonds only to O190 and O265. That charge's energies and levels are those of the open vacancy with the passivant beside it. In HSE06's charge +1 the passivant has left the vacancy's neighbours, and bonds only to O190 and O265. That charge's energies and levels are those of the open vacancy with the passivant beside it.", "HSE06": 1.75, "HISS": 2.02, "TASK": 1.62, "r²SCAN": 1.28}], "agreement": {"margin": 0.05, "HISS against HSE06": {"on_each_member's_sign": {"agree": 3, "disagree": 0}, "on_each_pair's_order": {"agree": 3, "disagree": 0}, "mean_difference": 0.3, "mean_absolute_difference_as_percent_of_the_mean_size": 17.0, "mean_absolute_difference_in_changes_between_members_as_percent_of_their_mean_size": 9.0}, "TASK against HSE06": {"on_each_member's_sign": {"agree": 3, "disagree": 0}, "on_each_pair's_order": {"agree": 3, "disagree": 0}, "mean_difference": -0.303, "mean_absolute_difference_as_percent_of_the_mean_size": 17.2, "mean_absolute_difference_in_changes_between_members_as_percent_of_their_mean_size": 24.6}, "r²SCAN against HSE06": {"on_each_member's_sign": {"agree": 3, "disagree": 0}, "on_each_pair's_order": {"agree": 3, "disagree": 0}, "mean_difference": -0.443, "mean_absolute_difference_as_percent_of_the_mean_size": 25.1, "mean_absolute_difference_in_changes_between_members_as_percent_of_their_mean_size": 6.6}}}, {"quantity": "the level +2/0 with the passivant, in eV over the valence edge of 4H-SiC", "methods_and_checks": ["Plane-wave PAW DFT, with waves that fade out about a cutoff of 510 eV and end at 561, the one k-point (¼, ¼, ¼) and 0.01 eV of Gaussian smearing. The meta-GGA r²SCAN and the screened hybrid HSE06 each relaxed all the atoms, at a fixed lattice. The learned potential PET-MAD proposed the forms. Each defect is in its lowest held charge, and a group such as OH is whole unless a note says otherwise. A layer's band edges are calculated apart, in the same functional on a k-mesh, and lined up by the potential at its inner atoms. They are the bulk material's, and lack a thin layer's confinement, though a monolayer's are those of the lone sheet. A crystal's have r²SCAN's shift from spin–orbit coupling, which nothing else has, and a glass's lie in the tails of its bands. Against 10 measured activation energies of H₂'s reaction with dangling bonds and of the H's loss, with zero-point terms, HSE06 was 0.35 eV off on average (16% of their size). That missed our marks, but beat predicting no change between like cases. The others' mean misses were: HISS 0.36 eV (17%), r²SCAN 0.39 eV (18%). At the Si and Ge of a channel, its barriers counted from H₂ in the gas were on average 0.33 eV too low (21%), and its energies to free an H atom 0.48 eV too high (18%). Some of the measured barriers count from H₂ dissolved in the oxide, which could move that first error by 0.1 eV (6%) either way. Those are all in Si, SiGe, SiC or SiO₂, and no other material's, passivant's or step's energy was checked. r²SCAN's anharmonic X–H stretches were on average 2.6% from 12 measured ones, some of them on free surfaces. That failed our check, as it did no better between like cases than predicting no change. Against 10 measured levels of dangling bonds at Si and SiC under SiO₂, HSE06 was 0.58 eV off on average (28% of the gap). That failed our check, as it did no better between like cases than predicting no change. On Si its +1/0 levels were on average 0.31 eV too low (28%), and its 0/−1 levels 0.13 eV too high (12%). On SiC those of a C adatom over a second-layer C, which may not be the measured centre, were 2.01 eV too high (62%). On the hollow site, which was tried afterwards, its +1/0 level was 0.43 eV too low (13%), and its 0/−1 level 0.92 eV too high (28%). Against 46 measured levels of main-group defects in bulk crystals, placed in the middle of such stacks' channels, HSE06 gave a value for 43, and was 0.13 eV off on average (7% of the gap). That missed our marks, but beat predicting no change between like cases. Against 24 measured levels of transition metals placed likewise, HSE06 was 0.18 eV off on average (13% of the gap). That passed our check. Against 9 measured levels in insulators, which are less surely assigned, HSE06 gave a value for 7, and was 0.54 eV off on average (8% of the insulator's calculated gap), mostly too low. That missed our marks, but beat predicting no change between like cases. Against 36 measured valence offsets at insulators, HSE06 was 0.73 eV off on average (36% of their size), mostly too low. That missed our marks, but beat predicting no change between like cases. HSE06's isotropic hyperfine couplings were a median of 22% from 9 measured ones. That missed our marks, but beat predicting no change between like cases. For SiO₂ on the polar faces of 4H-SiC, the HSE06 barrier for holes from 4H-SiC into amorphous SiO₂, at its (0001) face, is 0.64 eV (23%) under the median of 4 laboratories' measurements, which span 1.1 eV. For SiO₂ on the polar faces of 4H-SiC, the HSE06 barrier for electrons from the valence edge of 4H-SiC into amorphous SiO₂, at its (0001) face, is 0.72 eV (12%) under one laboratory's measurement."], "members": [{"member": "at a depth of 0.9 Å (O253, which was bonded to two Si)", "note": "In HSE06's charge +4 the passivant has left the defect's own atoms, and bonds to Si176 and O238. In HSE06's charge +3 the passivant has left the defect's own atoms, and bonds to Si176 and O238. In HSE06's charge +2 the passivant has left the defect's own atoms, and bonds to Si176 and O232.", "HSE06": 1.06, "HISS": 1.34, "TASK": 0.47, "r²SCAN": 0.66}, {"member": "at a depth of 2.6 Å (O278, which was bonded to two Si)", "note": "With the passivant: In HSE06 these atoms have left their sites in the clean stack, by up to 2.5 Å: in charge +2 and +1, C181. The energies and levels of such a charge include that rearrangement. With the passivant: In HSE06's charge +2 and +1 the defect's rebonding has left Si176 short of a bond, about 5 Å away and 1.1 Å into the 4H-SiC from interface 1, the Si face, (0001), of 4H-SiC under SiO₂. In HSE06's charge +2 and +1 the defect's rebonding has left Si178 short of a bond, about 5 Å away and 0.7 Å into the 4H-SiC from interface 1, the Si face, (0001), of 4H-SiC under SiO₂. In charge +1 an unpaired electron is centred there. A carrier on such an atom counts as staying at the defect, but the place given and the model of the images don't follow it there. ", "HSE06": 0.99, "HISS": 1.27, "TASK": 0.57, "r²SCAN": 0.65}, {"member": "at a depth of 3.1 Å (O232, which was bonded to two Si)", "note": "In HSE06's charge +4 the passivant has left the vacancy's neighbours, and bonds only to O253 and O190. That charge's energies and levels are those of the open vacancy with the passivant beside it. In HSE06's charge +3 the passivant has left the vacancy's neighbours, and bonds only to O253 and O190. That charge's energies and levels are those of the open vacancy with the passivant beside it.", "HSE06": 0.76, "HISS": 1.05, "TASK": -0.08, "r²SCAN": 0.27}, {"member": "at a depth of 5.0 Å (O221, which was bonded to two Si)", "note": "In HSE06's charge +4 the passivant has left the vacancy's neighbours, and bonds only to O251 and O267. That charge's energies and levels are those of the open vacancy with the passivant beside it. In HSE06's charge +3 the passivant has left the vacancy's neighbours, and bonds only to O251 and O267. That charge's energies and levels are those of the open vacancy with the passivant beside it. In HSE06's charge +2 the passivant has left the vacancy's neighbours, and bonds only to O190 and O265. That charge's energies and levels are those of the open vacancy with the passivant beside it. In HSE06's charge +1 the passivant has left the vacancy's neighbours, and bonds only to O190 and O265. That charge's energies and levels are those of the open vacancy with the passivant beside it.", "HSE06": -0.2, "HISS": -0.05, "TASK": -0.88, "r²SCAN": -0.7}], "agreement": {"margin": 0.05, "HISS against HSE06": {"on_each_member's_sign": {"agree": 3, "disagree": 0, "too_close_to_tell": 1}, "on_each_pair's_order": {"agree": 6, "disagree": 0}, "mean_difference": 0.25, "mean_absolute_difference_as_percent_of_the_mean_size": 33.2, "mean_absolute_difference_in_changes_between_members_as_percent_of_their_mean_size": 10.5}, "TASK against HSE06": {"on_each_member's_sign": {"agree": 3, "disagree": 1}, "on_each_pair's_order": {"agree": 5, "disagree": 1}, "mean_difference": -0.633, "mean_absolute_difference_as_percent_of_the_mean_size": 84.1, "mean_absolute_difference_in_changes_between_members_as_percent_of_their_mean_size": 33.7}, "r²SCAN against HSE06": {"on_each_member's_sign": {"agree": 4, "disagree": 0}, "on_each_pair's_order": {"agree": 5, "disagree": 0, "too_close_to_tell": 1}, "mean_difference": -0.432, "mean_absolute_difference_as_percent_of_the_mean_size": 57.5, "mean_absolute_difference_in_changes_between_members_as_percent_of_their_mean_size": 14.2}}}, {"quantity": "the level +1/0 with the passivant, in eV over the valence edge of 4H-SiC", "methods_and_checks": ["Plane-wave PAW DFT, with waves that fade out about a cutoff of 510 eV and end at 561, the one k-point (¼, ¼, ¼) and 0.01 eV of Gaussian smearing. The meta-GGA r²SCAN and the screened hybrid HSE06 each relaxed all the atoms, at a fixed lattice. The learned potential PET-MAD proposed the forms. Each defect is in its lowest held charge, and a group such as OH is whole unless a note says otherwise. A layer's band edges are calculated apart, in the same functional on a k-mesh, and lined up by the potential at its inner atoms. They are the bulk material's, and lack a thin layer's confinement, though a monolayer's are those of the lone sheet. A crystal's have r²SCAN's shift from spin–orbit coupling, which nothing else has, and a glass's lie in the tails of its bands. Against 10 measured activation energies of H₂'s reaction with dangling bonds and of the H's loss, with zero-point terms, HSE06 was 0.35 eV off on average (16% of their size). That missed our marks, but beat predicting no change between like cases. The others' mean misses were: HISS 0.36 eV (17%), r²SCAN 0.39 eV (18%). At the Si and Ge of a channel, its barriers counted from H₂ in the gas were on average 0.33 eV too low (21%), and its energies to free an H atom 0.48 eV too high (18%). Some of the measured barriers count from H₂ dissolved in the oxide, which could move that first error by 0.1 eV (6%) either way. Those are all in Si, SiGe, SiC or SiO₂, and no other material's, passivant's or step's energy was checked. r²SCAN's anharmonic X–H stretches were on average 2.6% from 12 measured ones, some of them on free surfaces. That failed our check, as it did no better between like cases than predicting no change. Against 10 measured levels of dangling bonds at Si and SiC under SiO₂, HSE06 was 0.58 eV off on average (28% of the gap). That failed our check, as it did no better between like cases than predicting no change. On Si its +1/0 levels were on average 0.31 eV too low (28%), and its 0/−1 levels 0.13 eV too high (12%). On SiC those of a C adatom over a second-layer C, which may not be the measured centre, were 2.01 eV too high (62%). On the hollow site, which was tried afterwards, its +1/0 level was 0.43 eV too low (13%), and its 0/−1 level 0.92 eV too high (28%). Against 46 measured levels of main-group defects in bulk crystals, placed in the middle of such stacks' channels, HSE06 gave a value for 43, and was 0.13 eV off on average (7% of the gap). That missed our marks, but beat predicting no change between like cases. Against 24 measured levels of transition metals placed likewise, HSE06 was 0.18 eV off on average (13% of the gap). That passed our check. Against 9 measured levels in insulators, which are less surely assigned, HSE06 gave a value for 7, and was 0.54 eV off on average (8% of the insulator's calculated gap), mostly too low. That missed our marks, but beat predicting no change between like cases. Against 36 measured valence offsets at insulators, HSE06 was 0.73 eV off on average (36% of their size), mostly too low. That missed our marks, but beat predicting no change between like cases. HSE06's isotropic hyperfine couplings were a median of 22% from 9 measured ones. That missed our marks, but beat predicting no change between like cases. For SiO₂ on the polar faces of 4H-SiC, the HSE06 barrier for holes from 4H-SiC into amorphous SiO₂, at its (0001) face, is 0.64 eV (23%) under the median of 4 laboratories' measurements, which span 1.1 eV. For SiO₂ on the polar faces of 4H-SiC, the HSE06 barrier for electrons from the valence edge of 4H-SiC into amorphous SiO₂, at its (0001) face, is 0.72 eV (12%) under one laboratory's measurement."], "members": [{"member": "at a depth of 0.9 Å (O253, which was bonded to two Si)", "note": "In HSE06 these two charges are never the lowest together. In HSE06's charge +4 the passivant has left the defect's own atoms, and bonds to Si176 and O238. In HSE06's charge +3 the passivant has left the defect's own atoms, and bonds to Si176 and O238. In HSE06's charge +2 the passivant has left the defect's own atoms, and bonds to Si176 and O232.", "HSE06": -0.25, "HISS": -0.07, "TASK": -1.0, "r²SCAN": -0.68}, {"member": "at a depth of 2.6 Å (O278, which was bonded to two Si)", "note": "In HSE06 these two charges are never the lowest together. With the passivant: In HSE06 these atoms have left their sites in the clean stack, by up to 2.5 Å: in charge +2 and +1, C181. The energies and levels of such a charge include that rearrangement. With the passivant: In HSE06's charge +2 and +1 the defect's rebonding has left Si176 short of a bond, about 5 Å away and 1.1 Å into the 4H-SiC from interface 1, the Si face, (0001), of 4H-SiC under SiO₂. In HSE06's charge +2 and +1 the defect's rebonding has left Si178 short of a bond, about 5 Å away and 0.7 Å into the 4H-SiC from interface 1, the Si face, (0001), of 4H-SiC under SiO₂. In charge +1 an unpaired electron is centred there. A carrier on such an atom counts as staying at the defect, but the place given and the model of the images don't follow it there. ", "HSE06": 0.83, "HISS": 1.11, "TASK": 0.33, "r²SCAN": 0.6}, {"member": "at a depth of 5.0 Å (O221, which was bonded to two Si)", "note": "In HSE06 these two charges are never the lowest together. In HSE06's charge +4 the passivant has left the vacancy's neighbours, and bonds only to O251 and O267. That charge's energies and levels are those of the open vacancy with the passivant beside it. In HSE06's charge +3 the passivant has left the vacancy's neighbours, and bonds only to O251 and O267. That charge's energies and levels are those of the open vacancy with the passivant beside it. In HSE06's charge +2 the passivant has left the vacancy's neighbours, and bonds only to O190 and O265. That charge's energies and levels are those of the open vacancy with the passivant beside it. In HSE06's charge +1 the passivant has left the vacancy's neighbours, and bonds only to O190 and O265. That charge's energies and levels are those of the open vacancy with the passivant beside it.", "HSE06": -2.14, "HISS": -2.12, "TASK": -3.38, "r²SCAN": -2.68}], "agreement": {"margin": 0.05, "HISS against HSE06": {"on_each_member's_sign": {"agree": 3, "disagree": 0}, "on_each_pair's_order": {"agree": 3, "disagree": 0}, "mean_difference": 0.16, "mean_absolute_difference_as_percent_of_the_mean_size": 14.9, "mean_absolute_difference_in_changes_between_members_as_percent_of_their_mean_size": 8.8}, "TASK against HSE06": {"on_each_member's_sign": {"agree": 3, "disagree": 0}, "on_each_pair's_order": {"agree": 3, "disagree": 0}, "mean_difference": -0.83, "mean_absolute_difference_as_percent_of_the_mean_size": 77.3, "mean_absolute_difference_in_changes_between_members_as_percent_of_their_mean_size": 24.9}, "r²SCAN against HSE06": {"on_each_member's_sign": {"agree": 3, "disagree": 0}, "on_each_pair's_order": {"agree": 3, "disagree": 0}, "mean_difference": -0.4, "mean_absolute_difference_as_percent_of_the_mean_size": 37.3, "mean_absolute_difference_in_changes_between_members_as_percent_of_their_mean_size": 10.4}}}]}